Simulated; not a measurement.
{"formula": "MgSc2VO6", "space_group": "P1", "property": "relaxed structure and formation energy", "method": {"name": "r²SCAN+U (U = 1 eV on V)", "program": "dft", "known_error": "On oxides and halides with a U in our tests, it missed measured formation enthalpies by 0.03 eV per atom and volumes by 1% on average. Its competing phases and elements may have used any of our builds. Put on one zero, their energies agreed within 0.13 meV per atom in nine of ten, but about one magnetic run in fifty ended in another state."}, "notes": ["A learned potential took the relaxation's first steps, and DFT finished it. No distortion of lower symmetry was looked for, except any that an order of spins or orbitals brings, so the crystal may be unstable against one.", "The hull is built from a list of measured and predicted phases of these elements, in the same method. Most of those were relaxed by a learned potential and then loosely by DFT, which in a few left the potential's cell as it was.", "The energies of the metals with a U, and of O₂, F₂ and Cl₂, each have a shift that is fitted to measured formation enthalpies.", "A label such as Sc1 counts that element's sites, in the structure's order.", "Our list of phases has no other structure of this formula, so none was compared.", "In our tests on six oxides and oxyhalides of Ti or V with one d electron, the gap in r²SCAN with a U was 0.1 to 0.7 eV too narrow in three, but about 0.8 too wide in the three whose measured gaps are only 0.1 to 0.2 eV.", "r²SCAN+U can choose the wrong magnetic order, or give one to a crystal that really has none.", "A U can give moments to a compound with one d electron that really has none, as it does the metal SrVO₃, and VO₂, whose ions really pair."], "caution": "Some of these results are doubtful; see the notes after them.", "structure": {"cell": {"a": 5.155, "b": 5.207, "c": 5.49, "alpha": 90.91, "beta": 117.41, "gamma": 119.74}, "sites": [["Mg", "1a", 0, 0, 0], ["Sc", "1a", 0.5709, 0.2808, 0.8585], ["Sc", "1a", 0.5779, 0.7922, 0.3577], ["V", "1a", 0.9871, 0.4905, 0.48], ["O", "1a", 0.0852, 0.2147, 0.6775], ["O", "1a", 0.0848, 0.3888, 0.1969], ["O", "1a", 0.472, 0.8614, 0.6815], ["O", "1a", 0.4968, 0.106, 0.1851], ["O", "1a", 0.8098, 0.6931, 0.1898], ["O", "1a", 0.8282, 0.5911, 0.6726]], "relaxed_in": "r²SCAN+U (U = 1 eV on V)", "before_relaxation": {"source": "a calculated one from the Alexandria database", "space_group": "P1", "cell": {"a": 5.211, "b": 5.258, "c": 5.56, "alpha": 90.86, "beta": 117.4, "gamma": 119.7}, "sites": [["Mg", "1a", 0, 0, 0], ["Sc", "1a", 0.5688, 0.281, 0.8564], ["Sc", "1a", 0.579, 0.7932, 0.3597], ["V", "1a", 0.9854, 0.4902, 0.4763], ["O", "1a", 0.0853, 0.2133, 0.6771], ["O", "1a", 0.0858, 0.3909, 0.1966], ["O", "1a", 0.4722, 0.8653, 0.6803], ["O", "1a", 0.4968, 0.1046, 0.1839], ["O", "1a", 0.8057, 0.6923, 0.1885], ["O", "1a", 0.8239, 0.5898, 0.6734]]}}, "values": {"formation_energy_eV_per_atom": -3.298, "energy_above_hull_meV_per_atom": 49, "band_gap_eV": 1.33, "gap_is_direct": false, "least_direct_gap_eV": 1.4, "density_g_per_cm3": 4.03, "volume_Å3_per_atom": 10.77, "magnetic_order": "ferromagnetic", "kind_of_order_is_decided_in_this_method": true, "net_moment_μB_per_formula_unit": 1.0, "dimensions_of_bonding": 3, "is_polar": true, "nearest_neighbours_Å": {"V–O": 1.81, "Mg–O": 2.01, "Sc–O": 2.03}, "neighbours": {"Mg": "6 O at 2.01 to 2.26 Å [MgO₆ octahedron, uneven bonds, angles 79 to 103°]", "Sc1 and Sc2": "6 O at 2.03 to 2.26 Å [ScO₆ octahedron, uneven bonds, angles 73 to 107°]", "V": "6 O at 1.81 to 2.04 Å [VO₆ octahedron, uneven bonds, angles 80 to 99°]", "O1, O2, O3, O4 and O5": "1 V at 1.94 to 2.04 Å, 2 Sc at 2.03 to 2.18 Å and 1 Mg at 2.01 to 2.21 Å", "O6": "1 V at 1.81 Å, 2 Sc at 2.14 and 2.26 Å and 1 Mg at 2.26 Å"}, "shortest_distances_of_other_pairs_Å": {"Sc–V": 2.87, "Mg–Sc": 2.97, "Mg–V": 3.69, "Sc–Sc": 3.74}, "lowest_mixture_of_other_formulas": [{"formula": "Sc2O3", "space_group": "Ia-3", "share_of_atoms": 0.5, "formation_energy_eV_per_atom": -3.946, "structure_is_from": "the Materials Project"}, {"formula": "MgVO3", "space_group": "Cmcm", "share_of_atoms": 0.5, "formation_energy_eV_per_atom": -2.749, "structure_is_from": "the Materials Project"}], "energy_above_that_mixture_meV_per_atom": 49}, "notes_on_the_results": {"notes": ["Through its 6 O, Mg shares a face with 1 Sc, edges with 3 Sc, and corners with 3 Sc and 6 V. Through its 6 O, Sc1 shares a face with 1 V, edges with 3 Mg, and corners with 6 Sc (Sc–O–Sc 123 to 130°) and 3 V. Through its 6 O, Sc2 shares a face with 1 Mg, edges with 3 V, and corners with 3 Mg and 6 Sc (Sc–O–Sc 123 to 130°). Through its 6 O, V shares a face with 1 Sc, edges with 3 Sc, and corners with 6 Mg and 3 Sc.", "The formation energy is relative to hcp Mg, hcp Sc (ferromagnetic in r²SCAN, unlike the real metal; the moments lower that metal by about 40 meV per Sc atom), V's fitted energy and O₂'s fitted energy.", "Occupations of the d shells' natural orbitals, out of 1 for each spin, with U = 1 eV on V: V, majority 0.98, 0.36, 0.30, 0.22, 0.21 and minority 0.32, 0.29, 0.18, 0.17, 0.12.", "The electrons with a U may settle in several states, and this is the lowest that a search found in this cell.", "The band gap is indirect, from the zone-boundary point k = (0.5, −0.5, 0) to the zone-boundary point k = (−0.5, 0.5, 0.5). Both edges of the gap belong to the majority spin. The least direct gap within one spin lies at the zone-boundary point k = (0.5, −0.5, 0). Here k is in the reciprocal axes of the conventional cell."]}, "run_times": {"relaxation_and_ground_state": ["The learned potential PET-OMat, first guess at the structure, which DFT may not use (10 atoms): 11 s on 4 vCPUs (AMD EPYC).", "r²SCAN+U single point, 11 runs (10 atoms): from 9 s (100 k-points, light settings) to 35 s (100 k-points, spin-polarised) on 4 vCPUs (AMD EPYC), summing to 3.8 min.", "r²SCAN+U single point, 10 runs (spin-polarised): from 9 s (20 atoms, 45 k-points, light settings) to 2.3 min (40 atoms, 96 k-points) on 16 vCPUs (AMD EPYC), summing to 5.3 min.", "r²SCAN+U search for the lowest filling of the orbitals, 2 runs (10 atoms, 3×3×3 k-mesh, spin-polarised, light settings): 13 to 26 s each on 4 vCPUs (AMD EPYC).", "r²SCAN+U relaxation, 3 runs (10 atoms, spin-polarised): from 26 s (100 k-points, 8 steps) to 31 s (7×7×7 k-mesh, 2 steps) on 16 vCPUs (AMD EPYC), summing to 87 s.", "r²SCAN+U single point with band energies, 2 runs (10 atoms, 384 k-points, spin-polarised): 30 s (bands at 14 k-points) and 45 s (bands at 261 k-points) on 16 vCPUs (AMD EPYC).", "Together these used 2.5 vCPU-hours."]}}